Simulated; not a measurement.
{"formula": "LiBaInF6", "space_group": "P-31c", "property": "relaxed structure and formation energy", "method": {"name": "r²SCAN", "program": "dft", "known_error": "On oxides and halides in our tests, it missed measured formation enthalpies by 0.07 eV per atom and volumes by 1% on average. Its competing phases and elements may have used any of our builds. Put on one zero, their energies agreed within 0.13 meV per atom in nine of ten, but about one magnetic run in fifty ended in another state."}, "notes": ["A learned potential took the relaxation's first steps, and DFT finished it. No distortion of lower symmetry was looked for, except any that an order of spins or orbitals brings, so the crystal may be unstable against one.", "The hull is built from a list of measured and predicted phases of these elements, in the same method. Most of those were relaxed by a learned potential and then loosely by DFT, which in a few left the potential's cell as it was.", "The formation energy is relative to bcc Li, bcc Ba, tetragonal In and F₂ molecules.", "Our list of phases has no other structure of this formula, so none was compared.", "The gap of a halide in r²SCAN is typically 25 to 35% too narrow, by our tests."], "structure": {"cell": {"a": 5.411, "c": 11.264}, "sites": [["Li", "2c", "1/3", "2/3", 0.25], ["Ba", "2b", 0, 0, 0], ["In", "2d", "2/3", "1/3", 0.25], ["F", "12i", 0.0042, 0.3767, 0.1467]], "relaxed_in": "r²SCAN", "before_relaxation": {"source": "a calculated one from the Alexandria database", "space_group": "P-31c", "cell": {"a": 5.52, "c": 11.33}, "sites": [["Li", "2c", "1/3", "2/3", 0.25], ["Ba", "2b", 0, 0, 0], ["In", "2d", "2/3", "1/3", 0.25], ["F", "12i", 0.0019, 0.3748, 0.146]]}}, "values": {"formation_energy_eV_per_atom": -3.353, "energy_above_hull_meV_per_atom": 42, "cohesive_energy_eV_per_atom": 4.61, "band_gap_eV": 6.4, "gap_is_direct": false, "least_direct_gap_eV": 6.41, "density_g_per_cm3": 4.34, "volume_Å3_per_atom": 15.87, "magnetic_order": "none", "dimensions_of_bonding": 3, "is_polar": false, "nearest_neighbours_Å": {"Li–F": 2.05, "In–F": 2.08, "Ba–F": 2.62}, "neighbours": {"Li": "6 F at 2.05 Å [LiF₆ octahedron, angles 82 to 97°]", "Ba": "6 F at 2.62 Å [BaF₆ octahedron, angles 84 to 96°]", "In": "6 F at 2.08 Å [InF₆ octahedron, angles 81 to 97°]", "F": "1 Li at 2.05 Å, 1 In at 2.08 Å and 1 Ba at 2.62 Å"}, "shortest_distances_of_other_pairs_Å": {"Li–In": 3.12}, "lowest_mixture_of_other_formulas": [{"formula": "Ba3In2F12", "space_group": "P4/mbm", "share_of_atoms": 0.63, "formation_energy_eV_per_atom": -3.603, "structure_is_from": "the Materials Project"}, {"formula": "LiInF4", "space_group": "I4_1/a", "share_of_atoms": 0.222, "formation_energy_eV_per_atom": -2.953, "structure_is_from": "our own calculations"}, {"formula": "LiF", "space_group": "Fm-3m", "share_of_atoms": 0.148, "formation_energy_eV_per_atom": -3.171, "structure_is_from": "the Materials Project"}], "energy_above_that_mixture_meV_per_atom": 42}, "notes_on_the_results": {"notes": ["Through its 6 F, Li shares edges with 3 In, and corners with 6 Ba. Through its 6 F, Ba shares corners with 6 Li and 6 In. Through its 6 F, In shares edges with 3 Li, and corners with 6 Ba.", "No moments survive from a start with parallel spins.", "The band gap is indirect, from a point near k = (0.13, 0.08, 0.17) to Γ. At their nearest, the two edges' k-points lie 0.26 Å⁻¹ apart. The least direct gap lies at Γ. Here k is in the reciprocal axes of the conventional cell."]}, "run_times": {"relaxation_and_ground_state": ["The learned potential PET-MAD, first guess at the structure, which DFT may not use (18 atoms): 26 s on 4 vCPUs (Intel Xeon).", "r²SCAN single point, 2 runs (18 atoms): 17 s (48 k-points, spin-polarised) and 27 s (196 k-points) on 4 vCPUs (Intel Xeon).", "r²SCAN relaxation (18 atoms, 48 k-points, 6 steps): 30 s on 4 vCPUs (Intel Xeon).", "r²SCAN single point with band energies, 2 runs (18 atoms, 48 k-points): 20 s (bands at 15 k-points) and 39 s (bands at 36 k-points) on 4 vCPUs (Intel Xeon).", "Together these used 11 vCPU-minutes."]}}